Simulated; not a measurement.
{"formula": "Ba6Sc2Al4O15", "space_group": "P2/c", "property": "point defect", "of": {"defect": "Al on Sc's site"}, "method": {"name": "DD-RSH-CAM supercell at one k-point, with the atoms held where r²SCAN left them after a search in PBEsol, and corrected for its size", "program": "VASP 6.6.1, with our DFT code for the band gap and the permittivities, and pydefect 0.10.1 for the correction"}, "notes": ["Charges from +2 to −2 were calculated, in a supercell of 108 atoms whose images lie 9.7 Å apart. There, at one mean-value k-point, away from Γ, VASP relaxed 19 defect structures with PBEsol, and then, with r²SCAN, the best at each charge that the defect held. A relaxation stops, often at its first step in the second functional, once it is predicted to gain under 4 meV more in the first or 8 meV in the second, and that gain is counted. One that runs out of steps may have up to 50 meV left. The size correction (after Kumagai and Oba) uses a static permittivity of 15 to 23 by axis.", "An electron that might trap itself beside it wasn't sought. This Al has its usual valence at a charge of 0, so at −2 the last electrons may be trapped on the host's atoms beside it. This Al has no valence electron left to give once the defect's charge is 0, so at +2 the further holes are on the host's atoms. Only the nearest neighbours are listed, so longer bonds may be left out.", "The remaining notes are on the crystal's structure and ground state.", "The gap in r²SCAN is typically 20 to 30% too narrow, by our tests."], "caution": "Some of these results are doubtful; see the notes after them.", "values": {"host_band_gap_eV": 6.91, "stable_charges": [2, 1, 0, -2], "further_charges_may_be_stable": true, "transition_levels": [{"charges": "+2/+1", "above_valence_band_eV": 1.66, "below_conduction_band_eV": 5.25}, {"charges": "+1/0", "above_valence_band_eV": 2.08, "below_conduction_band_eV": 4.83}, {"charges": "0/-2", "above_valence_band_eV": 6.17, "below_conduction_band_eV": 0.74}]}, "structure": {"cell": {"a": 7.756, "b": 5.769, "c": 18.067, "beta": 92.02}, "sites": [["Ba", "2e", 0, 0.2347, 0.25], ["Ba", "2f", 0.5, 0.1926, 0.25], ["Ba", "4g", 0.0276, 0.2475, 0.5884], ["Ba", "4g", 0.4987, 0.2533, 0.5806], ["Sc", "4g", 0.2515, 0.2496, 0.4114], ["Al", "4g", 0.2226, 0.2581, 0.7715], ["Al", "4g", 0.2492, 0.2485, 0.0535], ["O", "2e", 0, 0.7205, 0.25], ["O", "4g", 0.0563, 0.2597, 0.1037], ["O", "4g", 0.2366, 0.0038, 0.4965], ["O", "4g", 0.238, 0.4933, 0.9923], ["O", "4g", 0.2444, 0.023, 0.8347], ["O", "4g", 0.2658, 0.4843, 0.3213], ["O", "4g", 0.3174, 0.1839, 0.6902], ["O", "4g", 0.4674, 0.251, 0.0889]], "relaxed_in": "r²SCAN", "starting_structure": "a guess, made by putting other elements into another crystal's structure, and relaxing or resizing it with learned potentials"}, "ground_state": {"method": "r²SCAN", "program": "our DFT code", "energy_above_hull_meV_per_atom": 0, "magnetic_order": "none"}, "notes_on_the_results": {"notes": ["VASP then ran DD-RSH-CAM on six of the defect's structures and on the perfect cell, with the atoms held. Those are the states that were stable in r²SCAN or might become so, and the hybrid hasn't tested any other charge. The valence-band top is the perfect cell's highest level, moved by r²SCAN's step from its k-point to the true top, and the gap of 6.9 eV is DD-RSH-CAM's by our DFT code. DD-RSH-CAM's share of exact exchange falls from 100% at short range to 28% at long range, which is the inverse of the crystal's electronic permittivity, and is half way between at 0.3 Å.", "As the Fermi level rises through the gap, the defect's charge goes from +2 to +1, then 0, then −2. (+2/+1) lies 1.66 eV above the valence-band top and 5.25 eV below the conduction-band bottom. (+1/0) lies 2.08 eV above the valence-band top and 4.83 eV below the conduction-band bottom. (0/−2) lies 6.17 eV above the valence-band top and 0.74 eV below the conduction-band bottom. It takes more than one electron at once, but there the charge −1 lies 0.04 eV higher, so near that a negative U isn't shown.", "Counting from the valence-band top, the study from r²SCAN's energies, in HSE06's gap of 5.4 eV, has (+1/0) at 1.12 eV; (0/−2) at 5.04 eV. That puts (+1/0) 4.25 eV and (0/−2) 0.33 eV below HSE06's conduction-band bottom. That study's energy at a charge of +1 isn't plain r²SCAN's, whose self-interaction tends to spread a carrier. The trapped hole's energy is taken from its orbital, as calculated in the same structure without that carrier.", "At a charge of 0, it has 5 O at 1.85 to 1.96 Å, where Sc had 6 O at 2.09 to 2.39 Å (of which 1 O is now 3.36 Å away), and lies 0.3 Å off the site, and one O atom has moved 1.0 Å towards the defect's site. At a charge of +1, with one unpaired electron and 93% of the atoms' spin on two O, it has 5 O at 1.84 to 1.97 Å, where Sc had 6 O at 2.09 to 2.39 Å (of which 1 O is now 3.57 Å away), and lies 0.3 Å off the site, and 2 O atoms have moved 0.9 to 1.0 Å off their sites. At a charge of −2, it has 5 O at 1.87 to 1.98 Å, where Sc had 6 O at 2.09 to 2.39 Å (of which 1 O is now 3.12 Å away), and lies 0.3 Å off the site, and one O atom has moved 1.1 Å towards the defect's site. At a charge of +2, it has 4 O at 1.75 to 1.82 Å, where Sc had 6 O at 2.09 to 2.39 Å (of which 2 O are now 2.37 to 3.50 Å away), and lies 0.7 Å off the site, and one O atom has moved 1.4 Å towards the defect's site, and two O have formed a bond of 1.52 Å.", "At a charge of +2, DD-RSH-CAM leaves a force of 1.7 eV/Å, net of any in the perfect cell, on an atom, so that state might gain up to some tenths of an eV by relaxing. With self-interaction taken out, the study in r²SCAN traps a hole 1.12 eV from the valence-band top, at a charge of +1. Methods can differ by half an eV or more on such a carrier, even on one structure.", "In the study in r²SCAN, the last hole at a charge of +2 is bound hardly more deeply, if at all, than one that traps itself in the perfect crystal, which gains 0.86 eV with its self-interaction avoided. So it may belong or pass to the host, and that charge may not be stable. In the study in r²SCAN, the last electron at a charge of −2 is bound hardly more deeply, if at all, than one that traps itself in the perfect crystal, which gains perhaps 0.38 eV with its self-interaction avoided. So it may belong or pass to the host, and that charge may not be stable. In our tests on nine oxides of Zn, Cd or main-group metals, DD-RSH-CAM's gap was always wider than the measured one, by 0.7 eV on average. So this gap may be too wide, and levels may lie nearer one edge or both than is given."], "on_the_method": {"known_error": "This sort of defect wasn't checked systematically, but donors' levels deeper than 0.1 eV were 0.4 eV from measured ones on average, and anion vacancies' 0.2 eV."}}, "run_times": {"this_property": ["Our DFT code, r²SCAN DFPT permittivity and Born charges with their ground state (54 atoms, 12 k-points, further k-points of its own for the field's response): 30 s on 16 vCPUs (AMD EPYC).", "Our DFT code, RPA@r²SCAN dielectric matrix at one q-point with its ground state (54 atoms, 2 k-points, 3,370 empty bands, 100 eV screening cutoff): 3.1 min on 16 vCPUs (AMD EPYC).", "Our DFT code, DD-RSH-CAM single point (54 atoms, 8 k-points): 3.9 min on 32 vCPUs (Intel Xeon).", "Our DFT code, DD-RSH-CAM's screened stand-in single point with band energies (54 atoms, 8 k-points, bands at 1 k-point): 5.4 min on 32 vCPUs (Intel Xeon).", "Our DFT code, r²SCAN single point (54 atoms, 12 k-points): 7 s on 16 vCPUs (AMD EPYC).", "Our DFT code, HSE06 single point with band energies (54 atoms, 8 k-points, bands at 1 k-point): 4.2 min on 32 vCPUs (Intel Xeon).", "Our DFT code, r²SCAN single point with band energies (54 atoms, 30 k-points, bands at 4 k-points): 17 s on 16 vCPUs (Intel Xeon).", "Our DFT code, r²SCAN DFPT Γ-point phonons, permittivity and Born charges with their ground state (54 atoms, 12 k-points, further k-points of its own for the field's response): 2.6 min on 16 vCPUs (AMD EPYC).", "pydefect, finite-size charge corrections, 31 runs: 2 to 12 s each on 4 vCPUs, summing to 2.0 min.", "Its runs, timed or not, include those on the perfect crystal, and the semilocal search for the defect's structures."]}}